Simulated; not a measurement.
{"formula": "V2Fe3Co4", "space_group": "C2/m", "property": "Bader charges", "method": {"name": "r²SCAN, with Bader's analysis of the density", "program": "our DFT code", "known_error": "In our tests on over 100 crystals, our DFT code's and VASP's mean charges of an element differed by 0.01 e in the median, and by about 0.3 e at most, in perchlorates, where our DFT code's match a calculation with all the electrons."}, "notes": ["Sites are numbered by element in the order of the structure's list, and are given only where an element's atoms differ by 0.05 e or more.", "A Bader charge is not an oxidation state: in a salt it's usually smaller, and in an alloy it also counts how the atoms share the space.", "Our own script averages the atoms' charges, and gives any maximum of the density on a bond between two like atoms of a non-metal or metalloid to those atoms.", "Electrons between the atoms, as in an electride, count as an atom's unless the density has a maximum there.", "The remaining notes are on the crystal's structure and ground state.", "r²SCAN puts the magnetic metals Cr, Fe and Co too low in energy beside many of their compounds, so one that has been made can seem unstable, most of all where that element is among its competing phases.", "r²SCAN can give a metal moments that are too large, or that the real one lacks, and can choose the wrong order."], "caution": "The crystal's structure or ground state is in some doubt; see the notes after the results.", "values": {"mean_charges_e": {"V": 0.89, "Fe": -0.12, "Co": -0.36}, "charges_of_unlike_sites_e": {"Fe1": -0.21, "Fe2": -0.07}, "mean_basin_volumes_Å3": {"V": 10.1, "Fe": 12.0, "Co": 12.4}}, "structure": {"cell": {"a": 8.982, "b": 2.915, "c": 8.536, "beta": 109.13}, "sites": [["V", "4i", 0.3328, 0, 0.7768], ["Fe", "2a", 0, 0, 0], ["Fe", "4i", 0.3367, 0, 0.4477], ["Co", "4i", 0.0037, 0, 0.6664], ["Co", "4i", 0.3349, 0, 0.1078]], "relaxed_in": "r²SCAN", "starting_structure": "a calculated one from the Alexandria database"}, "ground_state": {"method": "r²SCAN", "program": "our DFT code", "energy_above_hull_meV_per_atom": 120, "magnetic_order": "ferrimagnetic"}, "notes_on_the_results": {"notes": ["The remaining notes are on the crystal's structure and ground state.", "The crystal's relaxation moved far from the starting structure."]}, "run_times": {"this_property": ["Our DFT code, r²SCAN single point with Bader charges (9 atoms, 864 k-points, spin-polarised): 86 s on 16 vCPUs (AMD EPYC)."]}}